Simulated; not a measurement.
{"material": "amorphous SiO₂/largely crystalline HfO₂ with an oxide layer of 50% Lu and 50% Nd", "family": "dipole layers between amorphous silica and largely crystalline hafnia", "design": {"dopant": "Lu", "codopant": "Nd", "share": 50}, "added_cations_1e14_per_cm2": {"Lu": 3.63, "Nd": 3.63}, "method": "Learned potentials made this structure. NEP89 quenched the two films, and PET-MAD relaxed them, and then, with every mass set to 25 u, melted the middle of the stack at 5000 K, held it at 3200 K for 4.5 ps, cooled it to 1400 K in 9 ps and then to 100 K, and relaxed it. r²SCAN in our DFT code at 500 eV (PAW, Γ point, dipole correction) then relaxed it for up to 12 steps, towards 0.12 eV/Å. Atoms tagged 0 stayed where the potentials put them, and those tagged 2 moved as one body. The undoped stacks' and crystalline oxides' values were calculated beforehand in our DFT code, with the same PAW files. A threshold shift is the vacuum step of a blank, which is the same stack with a layer of HfO₂, less this stack's. The learned potential is poor for open 4f shells, so it melted La in place of Nd, and only the DFT relaxation tells the two apart. There Nd is trivalent, with its 4f electrons held in the core, so their levels are left out of the gap.", "check_against_measurements": "This method missed its check: for six elements, differences between mean shifts were 0.32 V off, where 0.25 was allowed and predicting no change gives 0.44. That supports a large change's direction, and not its size. The other quantities are unchecked. No measured shift was compared for Lu. No measured shift was compared for Nd.", "limits": "There is no silicon channel, gate metal or fixed charge, and the layer was put at the interface by hand. The potentials have no explicit long-range electrostatics. PET-MAD's energies favour large dipoles more than r²SCAN's do, so it probably exaggerates differences between layers. The slab's free faces can set its gap. The melt's height is fixed by an assumed volume for each oxide, which the added thickness mostly repeats.", "note": "This is one small glass. Its step scatters from glass to glass by 0.6 to 1.2 V, depending on the layer, so only the mean of many is a prediction. A state's shares are as our DFT code divides it among the atoms, and another division would give other shares.", "caution": "Some of these results are doubtful; see the notes after them.", "zero_of_the_shifts": "The blank only adds HfO₂ to HfO₂, which should shift nothing, yet its vacuum step lies 0.26 ± 0.05 V from that of the stack with no layer, for an unknown cause. So the zero of these shifts is unsure by about that much, and those from the blank were mostly more negative than the measured ones.", "threshold_shift_of_all_cells_V": {"mean": -0.295, "standard_error": 0.064, "cells": 128, "mean_from_the_stack_with_no_layer": -0.03}, "r2SCAN": {"vacuum_step_hafnia_less_silica_eV": -1.616, "slab_gap_eV": 3.953, "highest_filled_state_shares": {"O": 0.92, "Si": 0.01, "Hf": 0.02, "Nd": 0.01, "Lu": 0.04}, "lowest_empty_state_shares": {"O": 0.41, "Si": 0.0, "Hf": 0.56, "Nd": 0.02, "Lu": 0.01}, "threshold_shift_V": -0.214, "largest_force_left_eV_per_angstrom": 0.094, "dopants": {"Lu": {"effective_coordination_number": 5.09, "oxygen_bond_angstrom": 2.211, "share_of_its_oxygens_on_Si": 0.15, "share_of_its_oxygens_on_Hf": 0.85}, "Nd": {"effective_coordination_number": 5.33, "oxygen_bond_angstrom": 2.402, "share_of_its_oxygens_on_Si": 0.25, "share_of_its_oxygens_on_Hf": 0.75}}, "Si_O_Si_bridges": 46, "oxygens_on_one_Si": 5, "O_O_bonds": 0}, "structure_from_the_learned_potentials": {"cell_angstrom": [10.5, 10.5, 29.0], "elements": "O O Si O O Si O O O O Si Si O Si O O Si Si Si O Si O O O Si Si O O O O Si Si O O O O Si O O O O O Si O Si Si O Si O O O O Si O O O O O O O O Si O Si Si Si O O Si O O O O O Hf O O O O O O Hf Hf Hf Hf O Hf Hf O O O O O O O Hf O Hf O O O O O O Hf O Hf Hf O O Hf O Hf O O O O O Hf Hf Hf O O Hf O O O Hf O O O Hf Hf O O Hf O O O O Hf Hf O O O Nd O O O Nd O O O O Lu Nd Lu O Nd Lu O O O Lu", "tags": "10011100110111100111001010010100011010000001010000110001011001111111010121122121211112211111222221211221122211222122111111112222111221221211222211111111111111111111", "positions_angstrom": [[0.84, 5.734, 11.175], [4.109, 6.675, 7.27], [1.584, 4.051, 7.794], [8.824, 9.81, 12.339], [6.809, 5.676, 11.141], [1.345, 4.245, 10.854], [2.352, 7.379, 5.517], [8.678, 5.124, 7.411], [3.482, 1.82, 10.148], [8.713, 3.583, 9.486], [1.629, 8.667, 6.238], [7.996, 5.523, 12.235], [0.699, 8.007, 12.448], [1.446, 8.893, 9.397], [6.35, 0.141, 11.685], [1.655, 8.47, 7.864], [7.398, 9.168, 8.327], [2.224, 8.922, 12.232], [7.93, 10.492, 11.228], [2.646, 3.822, 11.716], [3.836, 0.393, 6.096], [2.869, 3.189, 7.326], [3.122, 7.669, 12.876], [0.127, 3.354, 7.63], [4.463, 6.94, 12.207], [7.943, 5.652, 6.047], [7.91, 9.407, 5.227], [0.081, 8.099, 9.919], [6.96, 10.434, 7.407], [2.414, 8.499, 10.643], [5.672, 6.67, 7.69], [6.789, 10.482, 5.786], [5.194, 10.15, 5.546], [1.885, 10.488, 9.29], [3.724, 10.06, 12.258], [5.534, 3.272, 6.452], [0.022, 7.128, 11.26], [0.074, 8.82, 5.75], [6.182, 8.06, 8.386], [6.534, 6.389, 6.359], [7.602, 4.289, 5.174], [2.514, 9.981, 5.844], [3.943, 3.288, 6.096], [4.575, 9.966, 9.848], [9.007, 8.393, 5.953], [5.063, 9.715, 11.381], [3.984, 0.674, 7.701], [2.973, 6.073, 6.264], [8.116, 2.613, 7.077], [3.692, 1.853, 5.342], [0.225, 3.093, 11.085], [1.842, 4.3, 9.343], [9.042, 3.619, 7.925], [3.614, 4.779, 5.442], [7.008, 1.477, 5.141], [4.305, 6.116, 10.805], [8.846, 6.849, 5.4], [7.536, 5.631, 13.755], [8.512, 3.972, 12.065], [8.65, 8.45, 7.551], [5.913, 5.393, 8.658], [3.462, 0.488, 9.226], [8.517, 1.504, 11.004], [9.107, 2.986, 10.934], [3.907, 2.856, 11.305], [5.558, 5.206, 10.256], [9.057, 6.684, 11.773], [5.168, 3.688, 10.691], [7.038, 2.917, 5.911], [7.842, 9.688, 9.789], [1.665, 5.462, 7.016], [4.276, 2.226, 12.762], [0.506, 6.001, 23.852], [9.883, 10.154, 15.854], [1.976, 2.426, 16.772], [8.146, 7.742, 21.843], [5.426, 0.747, 22.038], [5.272, 5.941, 16.434], [8.191, 2.49, 23.798], [1.696, 10.056, 19.799], [0.501, 2.501, 23.857], [1.179, 9.901, 16.658], [8.038, 9.633, 16.549], [8.546, 7.944, 19.702], [2.626, 4.008, 19.862], [0.499, 9.504, 23.859], [6.899, 4.242, 23.425], [2.282, 8.1, 19.606], [0.56, 3.756, 16.59], [8.253, 8.322, 15.041], [1.485, 8.516, 15.3], [9.71, 9.508, 20.255], [8.147, 4.24, 21.84], [8.191, 9.487, 23.804], [5.426, 4.247, 22.035], [1.648, 7.752, 23.43], [0.176, 0.749, 22.041], [0.037, 0.837, 19.535], [2.896, 7.758, 21.843], [9.348, 2.291, 20.257], [4.035, 9.346, 20.214], [8.146, 0.739, 21.845], [5.426, 7.75, 22.037], [4.17, 5.541, 19.927], [3.16, 0.837, 13.947], [0.174, 7.752, 22.043], [4.311, 2.498, 22.324], [6.897, 7.742, 23.428], [3.226, 3.75, 17.911], [4.136, 10.045, 15.016], [1.646, 0.752, 23.433], [8.196, 5.986, 23.798], [9.562, 2.496, 22.327], [4.128, 2.578, 20.286], [5.75, 2.495, 23.852], [2.942, 9.503, 23.803], [7.082, 3.799, 15.818], [3.012, 0.57, 17.616], [3.901, 5.691, 17.842], [7.803, 4.797, 19.605], [7.264, 0.984, 19.788], [1.659, 2.23, 19.687], [0.481, 1.198, 17.635], [3.388, 0.785, 19.628], [2.897, 4.25, 21.839], [2.947, 6.002, 23.793], [2.944, 2.505, 23.801], [9.564, 5.996, 22.326], [1.552, 10.171, 13.071], [2.535, 6.009, 16.419], [9.354, 6.066, 20.187], [9.56, 9.499, 22.33], [6.895, 0.742, 23.43], [5.435, 0.627, 18.87], [5.753, 5.996, 23.849], [4.314, 5.999, 22.321], [3.663, 7.731, 18.19], [0.176, 4.247, 22.041], [8.655, 7.986, 17.726], [8.558, 0.591, 18.367], [1.651, 4.249, 23.428], [4.309, 9.499, 22.328], [5.749, 9.495, 23.856], [2.897, 0.756, 21.846], [1.015, 8.34, 18.051], [3.693, 7.662, 15.246], [6.852, 6.553, 19.306], [6.041, 9.057, 16.959], [7.108, 2.943, 18.989], [7.523, 6.24, 16.01], [1.739, 5.874, 19.232], [5.439, 8.19, 11.806], [8.689, 4.81, 17.837], [7.12, 9.39, 19.958], [8.294, 2.664, 17.099], [0.424, 5.982, 17.343], [5.094, 0.618, 16.645], [4.81, 6.058, 13.511], [5.409, 3.923, 14.429], [10.0, 9.156, 13.906], [3.908, 2.295, 15.492], [7.162, 0.967, 16.168], [1.657, 1.061, 15.29], [5.562, 8.476, 18.937]]}, "structure_after_r2SCAN": {"cell_angstrom": [10.5, 10.5, 29.0], "elements": "O O Si O O Si O O O O Si Si O Si O O Si Si Si O Si O O O Si Si O O O O Si Si O O O O Si O O O O O Si O Si Si O Si O O O O Si O O O O O O O O Si O Si Si Si O O Si O O O O O Hf O O O O O O Hf Hf Hf Hf O Hf Hf O O O O O O O Hf O Hf O O O O O O Hf O Hf Hf O O Hf O Hf O O O O O Hf Hf Hf O O Hf O O O Hf O O O Hf Hf O O Hf O O O O Hf Hf O O O Nd O O O Nd O O O O Lu Nd Lu O Nd Lu O O O Lu", "tags": "10011100110111100111001010010100011010000001010000110001011001111111010121122121211112211111222221211221122211222122111111112222111221221211222211111111111111111111", "positions_angstrom": [[0.896, 5.71, 11.196], [4.109, 6.675, 7.27], [1.584, 4.051, 7.794], [8.95, 9.799, 12.267], [6.872, 5.681, 11.122], [1.407, 4.228, 10.853], [2.352, 7.379, 5.517], [8.678, 5.124, 7.411], [3.538, 1.823, 10.145], [8.743, 3.594, 9.49], [1.629, 8.667, 6.238], [8.056, 5.539, 12.225], [0.824, 7.979, 12.432], [1.51, 8.883, 9.405], [6.446, 0.125, 11.715], [1.655, 8.47, 7.864], [7.398, 9.168, 8.327], [2.332, 8.92, 12.206], [8.009, 10.497, 11.209], [2.718, 3.811, 11.701], [3.836, 0.393, 6.096], [2.869, 3.189, 7.326], [3.239, 7.684, 12.86], [0.127, 3.354, 7.63], [4.549, 6.932, 12.166], [7.943, 5.652, 6.047], [7.91, 9.407, 5.227], [0.152, 8.091, 9.936], [6.96, 10.434, 7.407], [2.515, 8.476, 10.618], [5.672, 6.67, 7.69], [6.789, 10.482, 5.786], [5.194, 10.15, 5.546], [1.946, 10.478, 9.321], [3.842, 10.053, 12.23], [5.534, 3.272, 6.452], [0.098, 7.111, 11.263], [0.074, 8.82, 5.75], [6.182, 8.06, 8.386], [6.534, 6.389, 6.359], [7.602, 4.289, 5.174], [2.514, 9.981, 5.844], [3.943, 3.288, 6.096], [4.674, 9.989, 9.83], [9.007, 8.393, 5.953], [5.172, 9.705, 11.352], [3.984, 0.674, 7.701], [2.973, 6.073, 6.264], [8.116, 2.613, 7.077], [3.692, 1.853, 5.342], [0.284, 3.076, 11.076], [1.867, 4.307, 9.335], [9.042, 3.619, 7.925], [3.614, 4.779, 5.442], [7.008, 1.477, 5.141], [4.349, 6.108, 10.778], [8.846, 6.849, 5.4], [7.575, 5.646, 13.738], [8.588, 3.994, 12.061], [8.65, 8.45, 7.551], [5.913, 5.393, 8.658], [3.519, 0.485, 9.238], [8.57, 1.518, 11.004], [9.166, 2.996, 10.93], [3.989, 2.863, 11.29], [5.612, 5.206, 10.25], [9.128, 6.696, 11.785], [5.242, 3.685, 10.661], [7.038, 2.917, 5.911], [7.87, 9.698, 9.774], [1.665, 5.462, 7.016], [4.414, 2.256, 12.735], [0.75, 5.974, 23.735], [10.107, 10.134, 15.785], [2.169, 2.409, 16.75], [8.39, 7.715, 21.726], [5.67, 0.72, 21.921], [5.43, 5.916, 16.275], [8.435, 2.463, 23.68], [1.945, 10.035, 19.703], [0.745, 2.474, 23.74], [1.428, 9.874, 16.542], [8.27, 9.602, 16.461], [8.778, 7.933, 19.584], [2.879, 3.985, 19.75], [0.743, 9.476, 23.741], [7.143, 4.214, 23.308], [2.51, 8.085, 19.496], [0.73, 3.717, 16.634], [8.47, 8.278, 14.963], [1.68, 8.49, 15.198], [9.958, 9.464, 20.143], [8.39, 4.212, 21.722], [8.435, 9.46, 23.686], [5.67, 4.22, 21.918], [1.892, 7.725, 23.312], [0.42, 0.722, 21.924], [0.28, 0.797, 19.431], [3.14, 7.731, 21.725], [9.615, 2.263, 20.148], [4.283, 9.318, 20.102], [8.39, 0.711, 21.728], [5.67, 7.723, 21.92], [4.412, 5.532, 19.806], [3.336, 0.824, 13.898], [0.418, 7.724, 21.925], [4.554, 2.47, 22.207], [7.141, 7.715, 23.311], [3.466, 3.746, 17.796], [4.261, 9.984, 14.976], [1.89, 0.724, 23.315], [8.44, 5.959, 23.681], [9.806, 2.469, 22.209], [4.379, 2.56, 20.169], [5.994, 2.468, 23.735], [3.186, 9.476, 23.685], [7.308, 3.802, 15.734], [3.249, 0.549, 17.522], [4.081, 5.685, 17.712], [8.044, 4.79, 19.464], [7.504, 0.96, 19.662], [1.923, 2.208, 19.51], [0.703, 1.138, 17.542], [3.648, 0.757, 19.511], [3.141, 4.222, 21.722], [3.191, 5.975, 23.676], [3.188, 2.478, 23.684], [9.808, 5.968, 22.209], [1.666, 10.191, 13.009], [2.69, 5.996, 16.332], [9.589, 6.044, 20.058], [9.804, 9.471, 22.212], [7.139, 0.715, 23.312], [5.686, 0.609, 18.742], [5.997, 5.968, 23.732], [4.558, 5.971, 22.203], [3.875, 7.732, 18.051], [0.42, 4.219, 21.924], [8.904, 7.92, 17.605], [8.797, 0.532, 18.27], [1.895, 4.222, 23.31], [4.553, 9.472, 22.21], [5.993, 9.468, 23.738], [3.141, 0.729, 21.728], [1.227, 8.313, 17.967], [3.858, 7.614, 15.15], [7.075, 6.538, 19.164], [6.285, 8.997, 16.84], [7.406, 2.926, 18.86], [7.678, 6.243, 15.976], [1.979, 5.863, 19.154], [5.534, 8.169, 11.747], [8.892, 4.876, 17.68], [7.348, 9.354, 19.85], [8.57, 2.667, 16.938], [0.614, 5.987, 17.341], [5.327, 0.581, 16.521], [4.88, 6.031, 13.459], [5.566, 3.956, 14.404], [10.151, 9.172, 13.832], [4.174, 2.256, 15.421], [7.407, 0.941, 16.072], [1.852, 1.093, 15.228], [5.792, 8.433, 18.816]]}, "notes_on_the_results": {"known_limit": "Where our DFT code holds a lanthanide's 4f shell in the core, it uses pslibrary's PAW files with an added f projector. That projector was set by agreement with VASP, so a repeat in VASP isn't wholly independent. "}, "run_times": ["melt and quench of 2 cells with the learned potential PET-MAD, 64 runs (164 atoms): 2,451 to 6,297 s each on 4 vCPUs (AMD EPYC, Intel Xeon).", "r²SCAN relaxation in our DFT code, 128 runs (164 atoms): 128 to 1,250 s each on 16 vCPUs (AMD EPYC, Intel Xeon).", "HSE06 single point in our DFT code, 4 runs (164 atoms): 422 to 1,020 s each on 16 vCPUs (AMD EPYC, Intel Xeon)."]}